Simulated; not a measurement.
{"step": "H2* + Cl* → HCl* + H*", "face": "ScSi(010)", "about": "Part of a network of reactions for the thermal atomic layer deposition of ScSi on itself. The slab was cut from the crystal at rev-vdW-DF2's lattice (a = 3.975, b = 9.870, c = 3.658 Å), and is 7.6 Å thick, with its lowest 50% of atoms held and Sc and Si outermost. In rev-vdW-DF2 it had the lowest surface energy of 26 endings of 9 low-index faces that aren't polar, each in its smallest cell, at chemical potentials midway between those of the film's equilibria with its two neighbouring solids. In rev-vdW-DF2's tests of this slab with Cl, CO and an adatom, a finer k-mesh than the energies' moved an energy of adsorption by up to 0.01 eV (0.6%), a wider cell (where the site was the same) by 0.007 eV (0.3%), and more held layers by 0.02 eV (1.1%), where the percentages are of those energies' mean size. Its low work function can bring the program's warning of density in the vacuum, but 7.5 Å more vacuum moved the energies of HN(CH₃)₂, CH₃ and Br by at most 0.001 eV (0.1% of their binding).", "method": "Plane-wave PAW DFT in our DFT code. rev-vdW-DF2 made the structures and vibrations, from starts that learned potentials proposed, and r²SCAN+rVV10, optB88-vdW and RPBE are single points on those structures. optB88-vdW is close kin to rev-vdW-DF2, so their agreement shows little, and RPBE has no dispersion, so it binds large fragments too weakly. A star marks what is adsorbed. Each fragment is alone in its cell on a clean face, where a film that grows is crowded and rough. Energies are electronic, with no zero-point energy unless they say so. The slab is Sc32Si32, with its lowest 32 atoms held, in a cell of 1.16 nm² by 22.5 Å, with a dipole correction. Its k-mesh is 2×2 shifted for structures and 3×3 for energies, which are extrapolated from a Gaussian smearing of 0.2 eV. Each energy had a search for lower electronic states. rev-vdW-DF2's also tested for a magnet, and the other methods have spin only where it found one. Wavenumbers are with the slab held still, so by the reduced mass the stretch of a bond to one of its atoms is too low, by up to about half where that atom is much the lighter. Reactants and products are each at their lowest found, and apart, from runs that aren't among those timed here. For a metal complex that any cycle doses, a whole silane, H2, O2, O3 and N2O, that is only among the forms in which it lands from the gas. Atoms count as bonded within 1.22 times the sum of their covalent radii plus 0.1 Å, and hollows of different stacking aren't told apart.", "search": "The learned potential PET-MAD began 36 scans and 80 guesses with the bonds half made, and refined the lowest. DFT tried 1 of the lowest paths, and a lower one may exist. Moves between sites and conformers are taken to be faster than the step. One calculator jumped between all these structures, which is the likely cause of any warning on its trajectory's energy.", "known_errors": ["Against 15 barriers of small molecules on Ru, Rh, Ir and NiAl, derived from measurements (three are those of functionals that match molecular beams, one of them RPBE), the mean absolute error was 0.41 eV (46% of the mean size) in rev-vdW-DF2, 0.50 (55%) in r²SCAN+rVV10, 0.35 (39%) in optB88-vdW and 0.16 (18%) in RPBE. On average rev-vdW-DF2 put the 7 from the gas 0.56 eV (77%) too low, the 5 splittings on the surface 0.29 eV (31%) too low and the 3 recombinations 0.28 eV (22%) too high. In rev-vdW-DF2, 29 differences between them of over 0.2 eV (0.87 on average) were 58% off, and 86% had the right sign. So rev-vdW-DF2 missed our pass mark (0.2 eV and 25%, with differences under 50% off and 85% right in sign). RPBE met it. Trends between faces are barely tested. No measured case had a halogen, a precursor or a large ligand, or was on Mo or a silicide.", "A random 162 steps were searched again on PET-MAD alone, about three times as hard and from another seed. In rev-vdW-DF2 its top was over 0.1 eV lower (about 14% of a typical barrier) in 24, and that much higher in 11. Only 10 of the lower ones were converged saddles that lead to the products, and those were at most 0.5 eV lower.", "As a test of the program alone, VASP made r²SCAN+rVV10 single points on the same structures for 1099 steps of smaller fragments without spin. Its barriers differed from our DFT code's by a mean 0.004 eV (0.6% of their mean size), and by at most 0.03."], "outcome": "On the lowest proposed path DFT found no saddle, and its products relaxed straight back to the reactants. The path may rise further, so the barrier is a lower bound for it. The top is no stationary point: DFT relaxed it with its reacting coordinates held where PET-MAD's path was highest, and with springs on any other bond within the adsorbate that was about to part.", "in_rev-vdW-DF2": {"apart": {"H2*": "H to 1 Sc (×2)", "Cl*": "Cl to 2 Sc", "H*": "H to 2 Sc"}, "along_the_path": {"before": {"eV_against_the_top_on_the_structures_mesh": -1.93, "parting_H1–H2_Å": 0.77, "forming_H1–Cl3_Å": 3.04, "bonded": "Cl to 1 Sc"}, "top": {"eV_against_the_top_on_the_structures_mesh": 0.0, "parting_H1–H2_Å": 2.34, "forming_H1–Cl3_Å": 1.29, "bonded": "H to 1 Sc; Cl to 1 Sc"}}, "at_the_top": {"bonds_to_the_slab_Å": {"H2–Sc(s)": [1.92], "Cl3–Sc(s)": [2.73]}, "own_bonds_Å": {"H1–Cl3": 1.29}, "bader_charge_e": -0.72, "bader_charges_e": {"H1": 0.32, "H2": -0.65, "Cl3": -0.39}, "work_function_eV": {"clean": 2.93, "with_it": 3.37}, "d_band_centre_of_the_bonded_atoms_when_clean_eV": 1.38, "largest_move_of_a_slab_atom_Å": 0.18, "wavenumbers_cm-1": "274i 152i 37 98 145 175 317 1249 2637", "structure_Å": "H1 0.00 0.00 2.55; H2 1.68 -1.55 2.10; Cl3 -0.94 0.86 2.76; Sc(s) 1.73 -1.60 0.18; Sc(s) -1.19 1.09 0.06"}}, "notes": ["HCl* has no energy, as it relaxed to Cl* + H*."], "doubts": ["Some of these results are doubtful; see the notes after them."], "notes_on_the_results": {"doubts": ["No minimum was found for HCl on this face, so the barrier leaves out the products. With HCl as a gas they lie 2.39 eV above the reactants in rev-vdW-DF2, and 0.36 eV above this top, so freeing it takes at least that much more."]}, "run_times": ["a search for a fragment's poses with the learned potential PET-MAD (66 atoms): 114 s on 16 vCPUs (AMD EPYC).", "a search for a step's saddles with the learned potential PET-MAD (67 atoms): 580 s on 16 vCPUs (Intel Xeon).", "rev-vdW-DF2 search for a saddle and its ends in our DFT code, with the learned potential PET-MAD choosing the steps (67 atoms): 341 s on 16 vCPUs (AMD EPYC).", "rev-vdW-DF2 relaxation of a slab in our DFT code (64 atoms): 66 s on 16 vCPUs (Intel Xeon).", "rev-vdW-DF2 single point on a slab in our DFT code, with a search for lower electronic states, 3 runs (64 to 67 atoms): 38 to 219 s each on 16 vCPUs (AMD EPYC, Intel Xeon).", "r²SCAN+rVV10 single point on a slab in our DFT code, with a search for lower electronic states, 2 runs (64 to 67 atoms): 114 to 267 s each on 16 vCPUs (AMD EPYC, Intel Xeon).", "optB88-vdW single point on a slab in our DFT code, with a search for lower electronic states, 2 runs (64 to 67 atoms): 47 to 71 s each on 16 vCPUs (AMD EPYC, Intel Xeon).", "RPBE single point on a slab in our DFT code, with a search for lower electronic states, 2 runs (64 to 67 atoms): 54 to 60 s each on 16 vCPUs (Intel Xeon).", "rev-vdW-DF2 force constants of an adsorbate by finite differences in our DFT code (67 atoms): 182 s on 16 vCPUs (AMD EPYC)."]}